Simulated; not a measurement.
{"material": "amorphous Si₅₆Al₃₀B₁₄ oxide", "family": "silicate glasses and oxynitrides", "design": {"base": "Si", "second": "B", "second_percent": 14, "third": "Al", "third_percent": 30, "fourth": null, "fourth_percent": 0, "nitrogen": 0}, "nominal_atomic_percent": {"Al": 10.79, "B": 5.04, "O": 64.03, "Si": 20.14}, "method": "One cell of this glass, which learned potentials quenched from the melt and DFT then relaxed. One cell's values scatter about the glass's. Springs kept the hot anions from pairing. So fast a quench leaves more disorder than a real glass has, and the composition may really crystallise or unmix. VASP then calculated the cells in r²SCAN+rVV10 at one k-point, without spin. A cell counts as relaxed if no force is over 0.15 eV/Å. A learned potential proposes how the ions follow a strain or a field, and directions in which it slides are pinned. That can leave one cell's modulus a fifth too high. The moduli are Voigt's averages, an upper bound. Neighbours are counted within 1.32 times the cation's usual distance to its three nearest anions, and their means are over the cations. The mean bond length averages each kind of bond's median. The formation energy is from the elements' crystals and molecules, whose runs had their own cutoff and k-meshes, with no correction. The electrons' responses are plain r²SCAN's. The spectrum is of independent electrons on a finer mesh, with the empty bands raised by HSE06's shift. Tauc's line is fitted where α is 30,000 to 200,000 per cm, and no gap is given where it ends well below the cells' lowest transitions. The index is at 633 nm, from ε∞ in a finite field, with that spectrum's dispersion.", "check_against_measurements": {"summary": "Against measurements on dense films and bulk glasses of oxides and oxynitrides, this method's mean error, and its root-mean-square error in a change, were: density 1% low and 5% (45 cases); Young's modulus 18% low and 21% (29 cases); index 1% high and 3% (34 cases); dielectric constant κ 3% low and 37% (76 cases); Tauc gap 13% low and 23% (31 cases, and 1 with no value). Over amorphous materials of all sorts, they were 1% high and 2% for 50 bond lengths, and 1% high and 13% for 53 coordination numbers. No formation energy or thermal conductivity was compared.", "properties": {"density": {"bar": "met", "least_change_taken_as_resolved": "12%"}, "Young's modulus": {"bar": "missed, with an error in a change of 21% (23% among films), against a bar of 11% and 64% for predicting no change", "least_change_taken_as_resolved": "26%"}, "refractive index": {"bar": "missed, with an error in a change of 4.1% among films, against a bar of 3.5% and 19% for predicting no change", "least_change_taken_as_resolved": "7%"}, "dielectric constant κ": {"bar": "missed, with an error in a change of 37% (45% among films), against a bar of 15% and 90% for predicting no change", "least_change_taken_as_resolved": "45%"}, "Tauc gap": {"bar": "missed, with an error in a change of 23%, against a bar of 9% and 39% for predicting no change", "least_change_taken_as_resolved": "26%"}, "mean bond length": {"bar": "missed, with an error in a change of 2.7% among films, against a bar of 2% and 22% for predicting no change", "least_change_taken_as_resolved": "4%"}, "mean coordination number": {"bar": "missed, with an error in a change of 13% (15% among films), against a bar of 10% and 69% for predicting no change", "least_change_taken_as_resolved": "17%"}}}, "atoms_in_the_cell": {"Al": 11, "B": 5, "O": 64, "Si": 20}, "density_g_per_cm3": 2.283, "mean_coordination": 3.861, "mean_bond_length_angstrom": 1.629, "formation_energy_ev_per_atom": -2.958, "failures": ["It gave no elastic constants. They came out unstable, which this method's noise can cause."], "structure_from_the_learned_potential": {"cubic_cell_side_angstrom": 11.268, "positions_angstrom": {"Al": [[9.171, 1.227, 9.702], [10.368, 2.885, 3.084], [1.573, 8.403, 10.501], [6.403, 7.773, 9.994], [7.875, 3.967, 1.252], [5.546, 4.025, 6.337], [3.404, 0.02, 0.008], [8.546, 2.14, 6.574], [5.868, 10.232, 0.904], [5.73, 1.901, 4.758], [0.831, 0.224, 2.938]], "B": [[0.706, 10.054, 0.638], [7.01, 2.732, 8.57], [3.002, 10.915, 8.35], [5.03, 10.69, 4.425], [9.33, 5.796, 0.052]], "O": [[4.07, 10.075, 1.302], [0.037, 7.224, 2.544], [5.232, 6.568, 9.863], [2.261, 5.898, 2.068], [6.992, 10.206, 2.201], [0.701, 2.032, 2.679], [7.05, 1.261, 5.894], [9.372, 1.712, 3.945], [2.969, 5.424, 9.175], [4.521, 9.576, 3.833], [7.403, 4.815, 2.675], [7.102, 10.304, 7.634], [3.427, 0.076, 9.539], [10.495, 4.333, 3.976], [2.744, 9.592, 8.074], [2.948, 3.403, 2.18], [2.862, 7.378, 10.866], [8.705, 6.038, 5.068], [1.862, 10.076, 11.167], [6.346, 2.63, 9.739], [1.982, 5.022, 6.785], [9.448, 9.113, 2.171], [5.227, 0.608, 3.777], [3.976, 5.062, 0.321], [1.644, 6.431, 4.497], [2.42, 8.386, 2.738], [4.72, 5.113, 2.854], [8.207, 1.983, 8.335], [8.15, 5.143, 11.26], [8.543, 10.433, 4.283], [2.43, 10.977, 3.159], [9.407, 7.067, 0.567], [10.93, 5.759, 6.163], [10.153, 2.521, 10.271], [9.228, 3.636, 6.145], [6.189, 6.132, 4.711], [6.117, 3.634, 4.622], [9.355, 9.256, 7.204], [6.715, 3.486, 7.481], [5.318, 10.586, 5.771], [7.599, 7.958, 8.797], [7.262, 7.998, 6.23], [0.432, 10.156, 7.062], [10.056, 0.022, 8.85], [0.153, 8.735, 0.448], [3.392, 3.089, 8.129], [2.503, 1.275, 0.772], [11.134, 11.037, 4.271], [0.897, 3.392, 0.509], [5.376, 0.559, 0.134], [7.628, 8.046, 3.651], [9.626, 0.553, 6.297], [7.904, 0.755, 10.771], [10.498, 5.147, 10.983], [0.686, 8.363, 9.05], [6.796, 2.653, 1.021], [1.481, 7.688, 6.67], [4.517, 2.448, 5.977], [5.349, 0.992, 7.856], [9.652, 3.341, 1.475], [2.885, 0.577, 7.299], [6.204, 9.011, 11.068], [4.525, 5.199, 6.973], [0.163, 10.94, 1.428]], "Si": [[9.676, 0.267, 4.593], [10.344, 7.983, 1.492], [1.307, 8.92, 7.682], [3.22, 4.704, 7.773], [9.836, 4.9, 5.331], [8.113, 9.461, 3.031], [7.5, 7.083, 4.932], [3.956, 1.772, 7.396], [10.205, 10.612, 7.43], [1.821, 2.499, 1.478], [1.194, 6.227, 6.042], [6.585, 1.637, 11.062], [1.592, 7.01, 3.002], [10.625, 3.566, 0.085], [6.229, 0.095, 6.838], [3.325, 9.734, 2.748], [6.129, 4.965, 3.585], [3.486, 4.887, 1.838], [3.778, 6.145, 10.382], [7.826, 8.825, 7.492]]}}, "structure_relaxed_by_dft": {"cubic_cell_side_angstrom": 11.21, "positions_angstrom": {"Al": [[9.137, 1.212, 9.669], [10.293, 2.872, 3.061], [1.565, 8.379, 10.442], [6.423, 7.705, 9.971], [7.823, 3.973, 1.237], [5.55, 4.029, 6.273], [3.389, 0.029, 0.012], [8.494, 2.123, 6.557], [5.824, 10.178, 0.903], [5.703, 1.867, 4.718], [0.807, 0.23, 2.928]], "B": [[0.681, 10.04, 0.614], [6.979, 2.717, 8.531], [3.014, 10.853, 8.308], [4.989, 10.583, 4.423], [9.251, 5.791, 0.008]], "O": [[4.039, 10.012, 1.292], [11.196, 7.164, 2.495], [5.225, 6.532, 9.817], [2.224, 5.858, 2.02], [6.916, 10.159, 2.22], [0.685, 2.032, 2.677], [7.024, 1.233, 5.856], [9.303, 1.685, 3.903], [2.932, 5.443, 9.1], [4.459, 9.471, 3.837], [7.388, 4.845, 2.656], [7.111, 10.246, 7.634], [3.447, 0.087, 9.49], [10.447, 4.321, 3.947], [2.759, 9.523, 8.054], [2.957, 3.383, 2.206], [2.861, 7.365, 10.823], [8.656, 6.002, 5.064], [1.84, 10.058, 11.086], [6.305, 2.63, 9.698], [1.998, 4.961, 6.699], [9.374, 9.085, 2.16], [5.162, 0.565, 3.774], [3.937, 5.007, 0.286], [1.618, 6.395, 4.448], [2.348, 8.348, 2.685], [4.704, 5.153, 2.808], [8.167, 1.95, 8.309], [8.072, 5.13, 11.165], [8.465, 10.351, 4.302], [2.404, 10.923, 3.145], [9.309, 7.07, 0.511], [10.878, 5.739, 6.152], [10.126, 2.515, 10.206], [9.205, 3.6, 6.123], [6.144, 6.064, 4.741], [6.078, 3.594, 4.548], [9.352, 9.186, 7.155], [6.705, 3.459, 7.422], [5.319, 10.47, 5.761], [7.632, 7.892, 8.791], [7.221, 7.962, 6.223], [0.471, 10.119, 7.01], [10.023, 0.003, 8.825], [0.141, 8.709, 0.435], [3.393, 3.079, 8.109], [2.486, 1.286, 0.763], [11.055, 10.939, 4.244], [0.904, 3.424, 0.531], [5.337, 0.559, 0.145], [7.556, 7.973, 3.63], [9.577, 0.545, 6.274], [7.877, 0.782, 10.764], [10.431, 5.151, 10.902], [0.67, 8.322, 8.995], [6.722, 2.67, 1.049], [1.519, 7.635, 6.632], [4.518, 2.437, 5.948], [5.347, 0.979, 7.826], [9.589, 3.348, 1.454], [2.89, 0.564, 7.247], [6.202, 8.959, 11.02], [4.531, 5.182, 6.945], [0.134, 10.923, 1.406]], "Si": [[9.604, 0.248, 4.576], [10.255, 7.96, 1.452], [1.323, 8.867, 7.635], [3.216, 4.685, 7.724], [9.795, 4.873, 5.314], [8.038, 9.401, 3.034], [7.448, 7.038, 4.934], [3.956, 1.765, 7.367], [10.183, 10.555, 7.394], [1.814, 2.501, 1.491], [1.203, 6.185, 5.998], [6.54, 1.647, 11.03], [1.542, 6.962, 2.954], [10.578, 3.573, 0.075], [6.22, 0.064, 6.816], [3.285, 9.669, 2.731], [6.099, 4.95, 3.553], [3.466, 4.865, 1.812], [3.758, 6.126, 10.317], [7.828, 8.764, 7.48]]}}, "run_times": ["melt and quench on the learned potential PET-MAD-S 1.6 (with VASP's single points, to correct its pressure), 6 runs (100 to 103 atoms): 4,350 to 5,046 s each on 4 vCPUs (AMD EPYC).", "r²SCAN+rVV10 relaxation in VASP, 6 runs (100 to 103 atoms): 171 to 663 s each on 16 vCPUs (AMD EPYC, Intel Xeon).", "r²SCAN response to a field in VASP, 4 runs (100 to 103 atoms): 861 to 1,732 s each on 16 vCPUs (AMD EPYC).", "r²SCAN+rVV10 force constants in VASP, 4 runs (100 to 103 atoms): 356 to 665 s each on 16 vCPUs (AMD EPYC, Intel Xeon).", "r²SCAN+rVV10 elastic constants in VASP, 5 runs (100 to 103 atoms): 601 to 1,463 s each on 16 vCPUs (AMD EPYC, Intel Xeon).", "HSE06 levels in VASP, 4 runs (100 to 103 atoms): 77 to 172 s each on 16 vCPUs (AMD EPYC).", "r²SCAN optical spectrum in VASP, 4 runs (100 to 103 atoms): 341 to 457 s each on 16 vCPUs (AMD EPYC, Intel Xeon).", "r²SCAN+rVV10 elastic constants in VASP, with no result: 625 s on 16 vCPUs (Intel Xeon)."]}